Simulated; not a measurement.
{"series": "Ions by the loss of SMe2 from Cu(SMe2)X, in the gas", "what_changes": "the ligand X", "about": "These values are gathered from the members' own records, and the series may have further members that aren't given here. A pair of members is compared in the methods that have both. The methods disagree on it if two put it in opposite orders, each by more than any stated margin, and it's otherwise too close to tell if one is within that margin. Signs are counted likewise. A percentage is null where the mean size is within the margin. Agreement between methods doesn't show that they're right.", "quantities": [{"quantity": "the threshold at 0 K of dissociative ionisation, in eV", "methods_and_checks": ["A threshold is the least energy that an electron has to bring for the parts at rest, with no barrier or resonance calculated, and a negative one means that the step gives out energy. Single points in PySCF, in a triple-zeta basis with diffuse functions (quadruple zeta for CCSD(T)), on ωB97X-D3(BJ) structures, with a shared spin–orbit shift and, unless the value is vertical, zero-point energy. A member may never have been made. Each ion has the lowest form that any start reached. Other isomers weren't searched for, and may lie lower. The check that follows covers only the members that are marked as within it. On 16 measured thresholds of dissociative ionisation (of halomethanes, three hydrides and three carbonyls), ωB97M-V is off by a mean of 0.25 eV (2.1%), which passes the limit of 3% that was set beforehand, as do its trends."], "members": [{"member": "e⁻ + CuCp(SMe2) → CuCp⁺ + Me2S + 2 e⁻ (X = Cp)", "ωB97M-V": 9.06, "PBE0-D3(BJ)": 9.12, "r²SCAN-D4": 9.31, "B2GP-PLYP-D3(BJ)": 9.34}, {"member": "e⁻ + CuCl(SMe2) → CuCl⁺ + Me2S + 2 e⁻ (X = Cl)", "ωB97M-V": 11.74, "PBE0-D3(BJ)": 11.76, "r²SCAN-D4": 11.89, "B2GP-PLYP-D3(BJ)": 12.01, "CCSD(T)": 12.06}, {"member": "e⁻ + Cu(acac)(SMe2) → Cu(acac)⁺ + Me2S + 2 e⁻ (X = acac, acetylacetonato)", "note": "The double hybrid lies 0.81 eV outside the other functionals' range for this value. Either side may be wrong, as where one determinant describes a species badly.", "ωB97M-V": 8.99, "PBE0-D3(BJ)": 8.84, "r²SCAN-D4": 8.82, "B2GP-PLYP-D3(BJ)": 9.79}, {"member": "e⁻ + Cu(nacnac)(SMe2) → Cu(nacnac)⁺ + Me2S + 2 e⁻ (X = nacnac, N,N'-dimethyl-2,4-pentanediiminato)", "note": "In the reference determinant of B2GP-PLYP-D3(BJ), Cu(nacnac)⁺ is a mixture of spins (⟨S²⟩ is 0.91, against 0.75 for a pure doublet), which makes B2GP-PLYP-D3(BJ) less sure.", "ωB97M-V": 7.59, "PBE0-D3(BJ)": 7.64, "r²SCAN-D4": 7.82, "B2GP-PLYP-D3(BJ)": 7.9}], "agreement": {"margin": 0.05, "all methods": {"on_each_member's_sign": {"agree": 4, "disagree": 0}, "on_each_pair's_order": {"agree": 5, "disagree": 1}}, "PBE0-D3(BJ) against ωB97M-V": {"on_each_member's_sign": {"agree": 4, "disagree": 0}, "on_each_pair's_order": {"agree": 6, "disagree": 0}, "mean_difference": -0.005, "mean_absolute_difference_as_percent_of_the_mean_size": 0.7, "mean_absolute_difference_in_changes_between_members_as_percent_of_their_mean_size": 5.3}, "r²SCAN-D4 against ωB97M-V": {"on_each_member's_sign": {"agree": 4, "disagree": 0}, "on_each_pair's_order": {"agree": 6, "disagree": 0}, "mean_difference": 0.115, "mean_absolute_difference_as_percent_of_the_mean_size": 2.1, "mean_absolute_difference_in_changes_between_members_as_percent_of_their_mean_size": 10.7}, "B2GP-PLYP-D3(BJ) against ωB97M-V": {"on_each_member's_sign": {"agree": 4, "disagree": 0}, "on_each_pair's_order": {"agree": 5, "disagree": 1}, "mean_difference": 0.415, "mean_absolute_difference_as_percent_of_the_mean_size": 4.4, "mean_absolute_difference_in_changes_between_members_as_percent_of_their_mean_size": 12.9}}}, {"quantity": "the threshold at 0 K of dissociative attachment, with the electron on what remains, in eV", "methods_and_checks": ["A threshold is the least energy that an electron has to bring for the parts at rest, with no barrier or resonance calculated, and a negative one means that the step gives out energy. Single points in PySCF, in a triple-zeta basis with diffuse functions (quadruple zeta for CCSD(T)), on ωB97X-D3(BJ) structures, with a shared spin–orbit shift and, unless the value is vertical, zero-point energy. A member may never have been made. Each ion has the lowest form that any start reached. Other isomers weren't searched for, and may lie lower. Thresholds of attachment aren't checked against measurements."], "members": [{"member": "e⁻ + CuCp(SMe2) → CuCp⁻ + Me2S (X = Cp)", "note": "CuCp⁻ keeps 1 imaginary mode, of up to 67i cm⁻¹, which pushing the atoms that way didn't remove.", "ωB97M-V": 0.82, "PBE0-D3(BJ)": 0.81, "r²SCAN-D4": 0.91, "B2GP-PLYP-D3(BJ)": 0.95}, {"member": "e⁻ + CuCl(SMe2) → CuCl⁻ + Me2S (X = Cl)", "ωB97M-V": 0.42, "PBE0-D3(BJ)": 0.42, "r²SCAN-D4": 0.5, "B2GP-PLYP-D3(BJ)": 0.56, "CCSD(T)": 0.6}, {"member": "e⁻ + Cu(acac)(SMe2) → Cu(acac)⁻ + Me2S (X = acac, acetylacetonato)", "ωB97M-V": 0.96, "PBE0-D3(BJ)": 0.95, "r²SCAN-D4": 1.05, "B2GP-PLYP-D3(BJ)": 1.12}], "agreement": {"margin": 0.05, "all methods": {"on_each_member's_sign": {"agree": 3, "disagree": 0}, "on_each_pair's_order": {"agree": 3, "disagree": 0}}, "PBE0-D3(BJ) against ωB97M-V": {"on_each_member's_sign": {"agree": 3, "disagree": 0}, "on_each_pair's_order": {"agree": 3, "disagree": 0}, "mean_difference": -0.00667, "mean_absolute_difference_as_percent_of_the_mean_size": 0.9, "mean_absolute_difference_in_changes_between_members_as_percent_of_their_mean_size": 1.9}, "r²SCAN-D4 against ωB97M-V": {"on_each_member's_sign": {"agree": 3, "disagree": 0}, "on_each_pair's_order": {"agree": 3, "disagree": 0}, "mean_difference": 0.0867, "mean_absolute_difference_as_percent_of_the_mean_size": 11.8, "mean_absolute_difference_in_changes_between_members_as_percent_of_their_mean_size": 1.9}, "B2GP-PLYP-D3(BJ) against ωB97M-V": {"on_each_member's_sign": {"agree": 3, "disagree": 0}, "on_each_pair's_order": {"agree": 3, "disagree": 0}, "mean_difference": 0.143, "mean_absolute_difference_as_percent_of_the_mean_size": 19.5, "mean_absolute_difference_in_changes_between_members_as_percent_of_their_mean_size": 5.6}}}]}